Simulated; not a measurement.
{"formula": "YMnFeP2", "space_group": "I-4m2", "property": "altermagnetism and spin splitting", "method": {"name": "r²SCAN", "program": "dft", "known_error": "Its classing of a given order agreed with a second analysis for all 137 antiferromagnets in our tests, so it is as sure as the calculated order and structure."}, "notes": ["The remaining notes are on the crystal's structure and ground state.", "r²SCAN puts the magnetic metals Cr, Fe and Co too low in energy beside many of their compounds, so one that has been made can seem unstable, most of all where that element is among its competing phases.", "r²SCAN can give a metal moments that are too large, or that the real one lacks, and can choose the wrong order."], "caution": "The crystal's structure or ground state is in some doubt; see the notes after the results.", "structure": {"cell": {"a": 3.857, "c": 9.993}, "sites": [["Y", "2a", 0, 0, 0], ["Mn", "2c", 0, 0.5, 0.25], ["Fe", "2d", 0, 0.5, 0.75], ["P", "4e", 0, 0, 0.3739]], "relaxed_in": "r²SCAN", "starting_structure": "a calculated one from the Alexandria database"}, "values": {"is_altermagnet": false, "largest_spin_moment_within_a_sphere_μB": 2.65}, "ground_state": {"method": "r²SCAN", "program": "dft", "energy_above_hull_meV_per_atom": 176, "magnetic_order": "antiferromagnetic"}, "notes_on_the_results": {"notes": ["In the calculated order, spins are opposed in half of the Fe–Mn pairs at 2.73 Å and in all of the Fe–Fe pairs at 3.86 Å. The real crystal's pattern can be another.", "It isn't an altermagnet, since a translation takes one spin's atoms to the other's, which makes the two spins' bands the same at every k-point. None of the orders that were searched is one.", "The remaining notes are on the crystal's structure and ground state.", "In its magnetic order, a distortion strains the crystal by up to 1.2%, which is averaged out in the structure that is given."]}}